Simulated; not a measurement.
{"formula": "Fe3(BO3)2", "space_group": "Pnnm", "property": "band gap and magnetic moments under pressure", "method": {"name": "r²SCAN+U (U = 2.5 eV on Fe), from cells of slightly less and more volume with the shape and atoms relaxed, at 0 K", "program": "dft", "known_error": "In our tests of r²SCAN on nine mostly stiff crystals without moments, the gap's dE/d ln V was on average 1.0 eV from the measured one and its dE/dP 7 meV per GPa, though a soft crystal's error per GPa can be many times that, and those tests say nothing of a magnet's slopes."}, "notes": ["The remaining notes are on the crystal's structure and ground state.", "In our tests on oxides, the gap in r²SCAN with a U missed measured ones by 0.5 eV on average, and was about as often too wide as too narrow.", "r²SCAN+U can choose the wrong magnetic order, or give one to a crystal that really has none."], "caution": "The crystal's structure or ground state is in some doubt; see the notes after the results.", "values": {"gap_slope_with_pressure_meV_per_GPa": -14.2, "gap_slope_with_log_volume_eV": 2.04, "least_direct_gap_slope_with_log_volume_eV": 1.93, "log_moment_slope_with_log_volume": 0.06, "hydrostatic_bulk_modulus_GPa": 143}, "structure": {"cell": {"a": 4.598, "b": 5.542, "c": 8.591}, "sites": [["Fe", "2a", 0, 0, 0], ["Fe", "4f", 0, 0.5, 0.189], ["B", "4g", 0.4581, 0.2582, 0], ["O", "4g", 0.2496, 0.6926, 0], ["O", "8h", 0.1953, 0.7195, 0.363]], "relaxed_in": "r²SCAN+U (U = 2.5 eV on Fe)", "starting_structure": "a calculated one from the Open Quantum Materials Database"}, "ground_state": {"method": "r²SCAN+U", "program": "dft", "energy_above_hull_meV_per_atom": 5, "band_gap_eV": 2.56, "magnetic_order": "antiferromagnetic"}, "notes_on_the_results": {"notes": ["With 2% less and more volume (steps of 0.02 in ln V), and the shape and atoms relaxed, in the same magnetic order, the pressure changes by +3.00 and −2.73 GPa, which is a bulk modulus of 143 GPa. Each 1% of volume changes a by 0.24%, b by 0.38% and c by 0.37%.", "The r²SCAN+U gap changes by −45 meV when squeezed and by +37 meV when stretched, so dE/d ln V is 2.04 eV and dE/dP is −14.2 meV per GPa.", "The least direct gap changes by −42 meV when squeezed and by +35 meV when stretched, so its dE/d ln V is 1.93 eV and its dE/dP is −13.4 meV per GPa.", "The integral of the spin density's size, which is 1.07 μB per atom, changes by −0.13% when squeezed and by +0.12% when stretched, so d ln m/d ln V is 0.06.", "The remaining notes are on the crystal's structure and ground state.", "The lowest calculated mixture of competing phases rests on the fitted energy of Fe, with which that metal's compounds are usually off by 0.1 eV for each of its atoms, and seldom by over 0.3. Alloys and other metal-rich compounds of Fe are left out in r²SCAN+U, and one of them might lower the mixture."]}, "run_times": {"this_property": ["r²SCAN+U relaxation in a fixed cell, 6 runs (22 atoms, 180 k-points, spin-polarised): from 30 s (2 steps) to 2.0 min (5 steps) on 16 vCPUs, summing to 6.6 min.", "r²SCAN+U single point with band energies, 3 runs (22 atoms, 180 k-points, spin-polarised): from 25 s (bands at 47 k-points) to 44 s (bands at 69 k-points) on 16 vCPUs, summing to 94 s.", "Together these used 2.2 vCPU-hours."]}}